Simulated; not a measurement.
{"formula": "Ca2NbN3", "space_group": "C2/c", "property": "refractive index and optical absorption", "method": {"name": "r²SCAN by independent particles, moved to HSE06's gap, without excitons, local fields, phonons or spin–orbit coupling", "program": "dft", "known_error": "In our tests on 54 crystals with direct gaps over 1.2 eV, it missed the refractive index measured below the gap by 3% on average, while Abbe numbers were about a quarter too high, and absorption near the edge was often only half the measured."}, "notes": ["The onsets share the error of HSE06's gap. In our tests on 150 semiconductors to which it gave 1 to 4 eV, HSE06 missed the measured gap by 0.3 eV on average, and was up to about 1 eV too narrow in ionic ones.", "Coordinates of k are in the reciprocal axes of the conventional cell.", "The remaining notes are on the crystal's structure and ground state.", "The gap in r²SCAN is typically 20 to 30% too narrow, by our tests."], "caution": "Some of these results are doubtful; see the notes after them.", "values": {"refractive_index_at_long_wavelengths": 2.66, "electronic_permittivity": 7.1, "refractive_index_at_589_nm": 3.15, "refractive_index_at_589_nm_by_polarisation": {"along b": 2.69, "perpendicular to the bc plane": 2.85, "along c": 3.8}, "birefringence_at_long_wavelengths": 0.343, "birefringence_at_589_nm": 1.112, "abbe_number": null, "onset_of_direct_absorption_at_1_per_μm_eV": 2.06, "onset_above_band_gap_eV": 0.2, "onset_of_direct_absorption_at_10_per_μm_eV": 2.43, "direct_absorption_at_589_nm_per_μm": 2.7, "efficiency_of_an_ideal_solar_cell_0.5_μm_thick_by_direct_absorption_percent": 18.7}, "structure": {"cell": {"a": 10.573, "b": 5.133, "c": 6.346, "beta": 107.61}, "sites": [["Ca", "8f", 0.1718, 0.0009, 0.0862], ["Nb", "4e", 0, 0.4402, 0.25], ["N", "4e", 0, 0.0802, 0.25], ["N", "8f", 0.1414, 0.4968, 0.0698]], "relaxed_in": "r²SCAN", "starting_structure": "a calculated one from the Open Quantum Materials Database"}, "ground_state": {"method": "r²SCAN", "program": "dft", "energy_above_hull_meV_per_atom": 10, "magnetic_order": "none"}, "notes_on_the_results": {"notes": ["Every transition is moved up by 0.63 eV, which makes the least direct gap 2.05 eV, as in HSE06. The band gap in HSE06 is 1.85 eV, and without phonons nothing is absorbed between the two.", "The transition across r²SCAN's least direct gap, at the zone-boundary point k = (1, 0, 0), is allowed: its Kane energy 2|p|²/m is 1.62 eV, as a mean over polarisations.", "Some polarisation reaches 1 per μm at 2.05 eV, and at 2.78 eV all of them do, a spread of 0.73 eV. The first polarisation lies at 7° from c and the last along b, 90° apart.", "Up to 9 eV, the mean ε₂, smoothed by 0.1 eV, has peaks of 4.9 at 3.0 eV and 7.5 at 5.6 eV.", "Light of 589 nm lies above the direct gap, so the index there is the real part of a complex one, which we haven't tested and which can change fast with the wavelength. The mean index rises by 0.2023 from 656 to 486 nm, for an Abbe number of 10.6, which doesn't count, since the crystal absorbs at or near those wavelengths.", "Sunlight (AM1.5G) offers 18.2 mA/cm² above the band gap of 1.85 eV, of which a film 500 nm thick on a mirror, with no reflection at its front, absorbs 13.2 by direct transitions. With only the radiative loss of a perfect absorber with that gap, a film's efficiency would be 18.7%.", "The remaining notes are on the crystal's structure and ground state.", "The crystal lies 10 meV per atom above another structure of this formula, one from our own calculations in space group Cc."]}, "run_times": {"this_property": ["HSE06 single point with band energies (12 atoms, 135 k-points, bands at 2 k-points): 33 s on 16 vCPUs (AMD EPYC).", "r²SCAN single point with independent-particle optics (12 atoms, 120 k-points, 60-point k-mesh for the optics, 114 bands, k·p interpolation between the k-points): 61 s on 4 vCPUs (Intel Xeon).", "r²SCAN single point with independent-particle optics (12 atoms, 120 k-points, 1 k-point for the optics, 46 empty bands): 17 s on 4 vCPUs (Intel Xeon).", "Together these used 14 vCPU-minutes."]}}